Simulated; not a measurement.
{"material": "Pm-3m NiAl(110) on I4/mcm Mo₅Si₃(110)", "family": "joints between two conductors", "design": {"substrate": "Mo5Si3", "film": "NiAl", "fit": 1}, "method": "One abrupt interface between two stoichiometric slabs in vacuum, at 0 K, with the film strained to the substrate. Each crystal was relaxed beforehand in r²SCAN+rVV10 in VASP. The learned potential PET-MAD ranked its faces and endings, and with D3 chose the arrangement, and but for a ferromagnet set the film's thinning and inner displacements and each slab's far face, which DFT holds as they are. r²SCAN+rVV10 in our DFT code (PAW, 480 eV, dipole correction) relaxed up to 6 Å on each side of the interface, and the same atoms of each slab alone, for up to three pairs of endings. The values are those of the pair with the highest work of separation less what its two cuts cost in the potential.", "check_against_measurements": {"summary": "The works were compared with published values for 30 pairs. The 6 pairs of solid elements, whose values rest on estimated surface energies, were 0.27 J/m² off (root mean square), but the 24 of a metal on a carbide, nitride or boride, mostly measured as liquid drops and then raised by 28% (the median by which the solid metals' calculated surface energies exceed their liquids' measured surface tensions), were 1.3 J/m² too high on average, and their differences hardly beat predicting none (1.15 against 1.26 J/m²). The work functions of 41 faces, nearly all of elements, were 0.31 eV off, and 0.11 eV too low on average. Works between other compounds, and the distance, are unchecked. About a fifth of the library was added after this comparison: most of its magnets, ordered alloys and semimetals, every crystal of over 24 atoms, and those with Pr, Nd or a noble gas.", "properties": {"work of separation": {"bar": "missed, with an error in a change of 1.18 J/m², against a bar of 0.45 and 1.44 for predicting no change", "least_change_taken_as_resolved": "1.45 J/m²"}, "contact potential": {"bar": "missed, with an error in a change of 0.41 eV, against a bar of 0.30 and 0.82 for predicting no change", "least_change_taken_as_resolved": "0.45 eV"}}}, "known_limit": "Where a line on other endings gives only their values, their warnings weren't printed. Such an ending may have a field, charge in its bands, next to no gap or rearranged atoms, as about half of those in a test of junctions did.", "warnings": ["Nothing tests whether the two crystals would react, or whether this interface could be grown. Other faces, endings or oxygen contents can give very different values."], "substrate": {"formula": "Mo5Si3", "space_group": "I4/mcm", "lattice_lengths_A": [9.634, 9.634, 4.892], "face": "(110)", "cells_in_the_ending": 1, "outer_planes_before_relaxing": "Mo₂Si, Mo₂ at 1.0 Å, Mo₂Si₂ at 2.4 Å", "bare_work_function_eV": 4.56}, "film": {"formula": "NiAl", "space_group": "Pm-3m", "lattice_lengths_A": [2.857, 2.857, 2.857], "face": "(110)", "cells_in_the_ending": 1, "outer_planes_before_relaxing": "NiAl, NiAl at 2.0 Å", "bare_work_function_eV": 4.88}, "fit": "6 cells of NiAl(110) on 2 of Mo₅Si₃(110), with [1-11] along [001], in 66.6 Å² and 136 atoms; the film is strained by −1.1% and −2.7% in the plane and +1.3% along its normal", "values": {"work_of_separation_J_per_m2": 3.58, "shortest_distance_across_A": 2.33, "contact_potential_eV": 0.32}, "standard_errors": {}, "definitions": {"work_of_separation_J_per_m2": "The energy to part the interface into two relaxed slabs, with the film still strained.", "shortest_distance_across_A": "The shortest distance between an atom of the substrate and one of the film.", "contact_potential_eV": "The film's work function less the substrate's, on the bare faces that join."}, "search": ["the learned potential PET-MAD, with D3's dispersion, relaxed 32 placings of 3 pairs of endings, and has a work of separation of 3.67 J/m² for this one", "Mo₅Si₃ ends, before relaxing and in one cell of its face, in Mo₂Si, Mo₂ at 1.0 Å, Mo₂Si₂ at 2.4 Å", "NiAl ends, before relaxing and in one cell of its face, in NiAl, NiAl at 2.0 Å"], "other_endings": ["in the same DFT with Mo₅Si₃ ending in Si, Mo₂Si at 1.0 Å, Mo₂ at 2.0 Å, which ranks 0.37 J/m² behind: contact potential −0.01 eV and work of separation 3.32 J/m²", "in the same DFT with Mo₅Si₃ ending in Si₂, Mo₂Si at 1.0 Å, Mo₂ at 2.0 Å, which ranks 0.64 J/m² behind: contact potential −0.01 eV and work of separation 2.93 J/m²"], "bonding": "shortest distance across 2.33 Å (Ni–Si, the film's atom first); contacts within 1.17 times their covalent radii and 0.7 Å of both atoms' shortest: Ni–Si 4.5 per nm² at 2.33–2.49 Å, Ni–Mo 21.0 per nm² at 2.34–3.03 Å, Al–Mo 15.0 per nm² at 2.44–3.16 Å, Al–Si 3.0 per nm² at 2.51–2.58 Å", "structure": {"cell_A": [[4.892, 0.0, 0.0], [0.0, 13.624, 0.0], [0.0, 0.0, 38.4]], "symbols": "Si Si Mo Mo Si Mo Mo Mo Mo Si Si Mo Mo Si Mo Mo Si Si Mo Mo Si Mo Mo Mo Mo Si Si Mo Mo Si Mo Mo Si Si Mo Mo Si Mo Mo Mo Mo Si Si Mo Mo Si Mo Mo Si Si Mo Mo Si Mo Mo Mo Mo Si Si Mo Mo Si Mo Mo Ni Al Ni Al Ni Al Ni Al Ni Al Ni Al Ni Al Ni Al Ni Al Ni Al Ni Al Ni Al Ni Al Ni Al Ni Al Ni Al Ni Al Ni Al Ni Al Ni Al Ni Al Ni Al Ni Al Ni Al Ni Al Ni Al Ni Al Ni Al Ni Al Ni Al Ni Al Ni Al Ni Al Ni Al Ni Al Ni Al", "substrate_atoms": 64, "positions_from_the_learned_potential_A": [[1.22, 6.82, 6.8], [3.66, 6.81, 6.81], [2.44, 4.76, 7.83], [2.45, 2.07, 7.84], [0.0, 3.41, 7.82], [4.89, 1.04, 8.81], [0.0, 5.78, 8.81], [3.67, 3.41, 10.21], [1.22, 3.41, 10.21], [2.45, 5.71, 10.2], [2.44, 1.11, 10.19], [0.0, 5.81, 11.56], [0.0, 1.0, 11.56], [0.0, 3.41, 12.47], [2.45, 2.05, 12.59], [2.45, 4.76, 12.59], [3.67, 6.81, 13.6], [1.22, 6.81, 13.6], [0.0, 4.76, 14.59], [0.0, 2.05, 14.59], [2.43, 3.41, 14.69], [2.44, 1.02, 15.65], [2.45, 5.81, 15.65], [1.24, 3.41, 16.98], [3.66, 3.41, 16.95], [4.89, 5.74, 16.93], [4.88, 1.11, 16.97], [2.45, 5.8, 18.41], [2.42, 0.94, 18.42], [2.58, 3.34, 19.31], [0.04, 2.01, 19.28], [0.05, 4.81, 19.18], [3.67, 0.0, 6.8], [1.22, 0.0, 6.81], [4.89, 11.57, 7.83], [0.0, 8.88, 7.84], [2.45, 10.22, 7.82], [2.44, 7.85, 8.81], [2.45, 12.59, 8.81], [1.22, 10.22, 10.21], [3.66, 10.22, 10.21], [0.0, 12.52, 10.2], [4.89, 7.92, 10.19], [2.45, 12.62, 11.56], [2.45, 7.81, 11.56], [2.45, 10.22, 12.47], [4.89, 8.86, 12.59], [0.0, 11.58, 12.59], [1.22, 0.0, 13.6], [3.67, 0.0, 13.6], [2.45, 11.56, 14.58], [2.45, 8.86, 14.59], [0.01, 10.22, 14.68], [0.0, 7.83, 15.64], [4.89, 12.62, 15.65], [3.69, 10.2, 16.94], [1.22, 10.21, 16.96], [2.45, 12.53, 16.9], [2.45, 7.91, 17.0], [4.87, 12.64, 18.39], [0.0, 7.79, 18.47], [4.89, 10.26, 19.27], [2.45, 8.83, 19.35], [2.43, 11.58, 19.13], [2.41, 12.1, 31.44], [1.59, 0.75, 31.6], [0.77, 13.24, 29.44], [3.22, 13.24, 29.49], [2.41, 12.1, 27.45], [1.59, 0.75, 27.44], [0.78, 13.23, 25.38], [3.21, 13.22, 25.44], [2.48, 12.13, 23.33], [1.64, 0.72, 23.32], [1.09, 13.38, 20.82], [3.52, 13.34, 20.86], [4.04, 0.75, 31.44], [3.22, 3.02, 31.6], [2.4, 1.88, 29.44], [4.85, 1.88, 29.49], [4.04, 0.75, 27.45], [3.22, 3.02, 27.44], [2.39, 1.88, 25.42], [4.85, 1.88, 25.44], [4.01, 0.7, 23.49], [3.19, 3.0, 23.41], [2.43, 1.91, 21.19], [0.01, 1.82, 21.71], [2.41, 5.29, 31.44], [1.59, 7.56, 31.6], [0.77, 6.42, 29.44], [3.22, 6.42, 29.49], [2.41, 5.29, 27.45], [1.59, 7.56, 27.44], [0.74, 6.42, 25.38], [3.2, 6.41, 25.4], [2.44, 5.3, 23.26], [1.53, 7.48, 23.38], [1.15, 6.63, 20.76], [3.53, 6.44, 20.96], [0.78, 3.02, 31.44], [4.85, 5.29, 31.6], [4.04, 4.15, 29.44], [1.59, 4.15, 29.49], [0.78, 3.02, 27.45], [4.85, 5.29, 27.44], [4.06, 4.16, 25.42], [1.62, 4.18, 25.42], [0.79, 3.05, 23.5], [4.83, 5.29, 23.29], [3.89, 3.96, 21.33], [1.45, 4.22, 21.38], [4.04, 7.56, 31.44], [3.22, 9.83, 31.6], [2.4, 8.69, 29.44], [4.85, 8.69, 29.49], [4.04, 7.56, 27.45], [3.22, 9.83, 27.44], [2.39, 8.69, 25.43], [4.85, 8.69, 25.42], [4.01, 7.53, 23.39], [3.28, 9.87, 23.46], [2.51, 8.63, 21.7], [0.04, 8.65, 21.28], [0.78, 9.83, 31.44], [4.85, 12.1, 31.6], [4.04, 10.96, 29.44], [1.59, 10.96, 29.49], [0.78, 9.83, 27.45], [4.85, 12.1, 27.44], [4.08, 10.97, 25.41], [1.62, 10.98, 25.39], [0.79, 9.82, 23.38], [0.02, 12.14, 23.26], [4.01, 10.91, 21.32], [1.59, 10.93, 21.43]], "relaxed_positions_A": [[1.22, 6.82, 6.8], [3.66, 6.81, 6.81], [2.44, 4.76, 7.83], [2.45, 2.07, 7.84], [0.0, 3.41, 7.82], [4.89, 1.04, 8.81], [0.0, 5.78, 8.81], [3.67, 3.41, 10.21], [1.22, 3.41, 10.21], [2.45, 5.71, 10.2], [2.44, 1.11, 10.19], [0.0, 5.81, 11.56], [0.0, 1.0, 11.56], [0.0, 3.41, 12.47], [2.45, 2.05, 12.59], [2.45, 4.76, 12.59], [3.67, 6.81, 13.6], [1.22, 6.81, 13.6], [0.0, 4.76, 14.6], [0.0, 2.05, 14.6], [2.45, 3.42, 14.7], [2.44, 1.03, 15.66], [2.45, 5.83, 15.67], [1.25, 3.43, 16.99], [3.67, 3.44, 16.97], [4.9, 5.75, 16.93], [4.89, 1.14, 16.99], [2.44, 5.84, 18.44], [2.43, 0.94, 18.43], [2.58, 3.38, 19.32], [0.04, 2.03, 19.29], [0.04, 4.81, 19.17], [3.67, 0.0, 6.8], [1.22, 0.0, 6.81], [4.89, 11.57, 7.83], [0.0, 8.88, 7.84], [2.45, 10.22, 7.82], [2.44, 7.85, 8.81], [2.45, 12.59, 8.81], [1.22, 10.22, 10.21], [3.66, 10.22, 10.21], [0.0, 12.52, 10.2], [4.89, 7.92, 10.19], [2.45, 12.62, 11.56], [2.45, 7.81, 11.56], [2.45, 10.22, 12.47], [4.89, 8.86, 12.59], [0.0, 11.58, 12.59], [1.22, 0.0, 13.6], [3.67, 0.0, 13.6], [2.45, 11.57, 14.59], [2.45, 8.84, 14.6], [0.0, 10.23, 14.7], [0.0, 7.85, 15.65], [4.89, 12.64, 15.66], [3.69, 10.23, 16.96], [1.22, 10.23, 16.97], [2.43, 12.54, 16.9], [2.45, 7.94, 17.03], [4.87, 12.68, 18.42], [-0.01, 7.78, 18.5], [4.89, 10.27, 19.29], [2.46, 8.86, 19.37], [2.46, 11.58, 19.13], [2.41, 12.09, 31.49], [1.6, 0.74, 31.65], [0.78, 13.23, 29.5], [3.23, 13.23, 29.55], [2.41, 12.09, 27.5], [1.6, 0.74, 27.49], [0.79, 13.22, 25.41], [3.22, 13.21, 25.48], [2.48, 12.14, 23.34], [1.64, 0.71, 23.34], [1.11, 13.42, 20.74], [3.52, 13.31, 20.94], [4.04, 0.74, 31.49], [3.23, 3.01, 31.65], [2.41, 1.87, 29.5], [4.86, 1.87, 29.55], [4.04, 0.74, 27.5], [3.23, 3.01, 27.49], [2.39, 1.88, 25.45], [4.85, 1.87, 25.49], [4.01, 0.71, 23.55], [3.18, 2.99, 23.42], [2.44, 1.91, 21.14], [0.0, 1.8, 21.72], [2.41, 5.28, 31.49], [1.6, 7.55, 31.65], [0.78, 6.41, 29.5], [3.23, 6.41, 29.55], [2.41, 5.28, 27.5], [1.6, 7.55, 27.49], [0.75, 6.41, 25.42], [3.21, 6.41, 25.44], [2.44, 5.29, 23.3], [1.52, 7.47, 23.41], [1.12, 6.62, 20.79], [3.5, 6.43, 20.99], [0.78, 3.01, 31.49], [4.86, 5.28, 31.65], [4.04, 4.14, 29.5], [1.6, 4.14, 29.55], [0.78, 3.01, 27.5], [4.86, 5.28, 27.49], [4.05, 4.15, 25.46], [1.61, 4.17, 25.46], [0.77, 3.04, 23.52], [4.83, 5.29, 23.33], [3.9, 3.96, 21.35], [1.45, 4.22, 21.4], [4.04, 7.55, 31.49], [3.23, 9.82, 31.65], [2.41, 8.68, 29.5], [4.86, 8.69, 29.55], [4.04, 7.55, 27.5], [3.23, 9.82, 27.49], [2.4, 8.68, 25.45], [4.85, 8.68, 25.45], [4.0, 7.54, 23.41], [3.27, 9.87, 23.48], [2.49, 8.63, 21.71], [0.04, 8.65, 21.3], [0.78, 9.82, 31.49], [4.86, 12.09, 31.65], [4.04, 10.96, 29.5], [1.6, 10.96, 29.55], [0.78, 9.82, 27.5], [4.86, 12.09, 27.49], [4.09, 10.96, 25.45], [1.62, 10.97, 25.43], [0.78, 9.82, 23.4], [0.01, 12.14, 23.29], [3.97, 10.89, 21.34], [1.55, 10.96, 21.43]], "largest_force_eV_per_A": 0.016}, "run_times": ["structure search with the learned potential PET-MAD and D3 (136 atoms): 182 s on 16 vCPUs (Intel Xeon).", "r²SCAN+rVV10 relaxation of a slab in our DFT code, 7 runs (64 to 136 atoms): 63 to 415 s each on 16 vCPUs (AMD EPYC, Intel Xeon).", "r²SCAN+rVV10 single point of a slab in our DFT code, 3 runs (136 atoms): 174 to 420 s each on 60 vCPUs (AMD EPYC).", "r²SCAN+rVV10 single point of a slab in our DFT code, 4 runs (64 to 72 atoms): 60 to 126 s each on 16 vCPUs (AMD EPYC, Intel Xeon)."]}